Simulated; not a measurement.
{"material": "amorphous Ga₀.₆Si₀.₄O₁.₇ on 4H-SiC", "family": "amorphous insulators on GaN and silicon carbide", "design": {"channel": "4H-SiC", "host": "Ga", "guest": "Si", "share": 0.4, "nitrogen": 0}, "what": "one cell of amorphous Ga₀.₆Si₀.₄O₁.₇", "formula": "Ga26O73Si17", "method": "Quenched from the melt with the learned potential PET-MAD, which also gave the vibrations, and relaxed with its cell in r²SCAN (our DFT code). The gap with vibrations is from one snapshot, so its difference from the gap at rest is noisy. A gap is at Γ. It passes over one filled level for every 20 anions, and up to as many empty ones that are spread over fewer than ten atoms. The optical permittivity is from r²SCAN in VASP.", "check_against_measurements": {"summary": "Barriers for holes were compared with 18 photoemission values from three groups, mostly of simple oxides on GaN. A change of insulator within one group's values was 0.63 eV off, against 1.03 eV for predicting no change, but among the metal oxides alone it was hardly better than predicting no change. Barriers for electrons failed the same check (1.6 eV off, no better than no change), and oxynitrides, the interface's own dipole and the other properties are unchecked.", "properties": {"barrier for holes": {"bar": "missed, with an error in a change of 0.63 eV, where 0.5 was allowed and predicting no change gives 1.03", "least_change_taken_as_resolved": "0.65 eV"}}, "failed": {"barrier for electrons": "an error in a change of 1.63 eV, against a bar of 0.50 and 1.60 for predicting no change"}}, "known_limit": "Against 12 measured cases on GaN and SiC, ten of this method's conduction edges were within about 0.8 eV, as often high as low. MgO's was about 3 eV too low, and that of an oxide of Al and Ti 1.5 eV too high. So a change in the barrier for electrons between insulators was no better than predicting none.", "caveats": ["By our own rule, a cell is partly crystallised if its cations' strongest Bragg peak is over half a perfect crystal's. Glassy ones have 0.15 to 0.4 of it, and some lie between.", "The hybrid's gaps of these glasses can miss those of real films by about 2 eV either way. Silica's is 9.9 eV against a measured 8.9 (Afanas'ev and Stesmans, 2000), and MgO's barriers on GaN are 2.3 eV for holes and 0.1 for electrons, against a measured 1.2 and 2.8 (Supardan and colleagues, 2019)."], "quench_ps": 14.4, "partly_crystallised": false, "density_g_cm3": 3.445, "optical_permittivity_zz": 2.599, "gap_ev": {"r2scan": 3.511, "hse06": 4.701, "dielectric_dependent_pbe0": 6.872, "dielectric_dependent_pbe0_with_vibrations": 6.632}, "cations": {"Ga": {"anions_around": 4.192, "median_bond_angstrom": 1.869}, "Si": {"anions_around": 4.0, "median_bond_angstrom": 1.619}}, "largest_force_left_ev_angstrom": 0.03, "structure_from_learned_potential": {"lattice_angstrom": [[11.867, 0.0, 0.0], [0.0, 11.867, 0.0], [0.0, 0.0, 11.867]], "sites_fractional": [["O", 0.4008, 0.5983, 0.4885], ["O", 0.9424, 0.6687, 0.5915], ["O", 0.5702, 0.1942, 0.4171], ["O", 0.5419, 0.3551, 0.929], ["Ga", 0.2909, 0.3839, 0.5763], ["Ga", 0.7374, 0.6992, 0.3269], ["Ga", 0.5188, 0.8432, 0.4667], ["Ga", 0.6332, 0.2459, 0.6754], ["O", 0.5125, 0.4049, 0.3675], ["O", 0.3594, 0.8552, 0.4685], ["O", 0.2431, 0.6854, 0.3517], ["Ga", 0.6874, 0.4099, 0.9046], ["O", 0.0096, 0.6315, 0.3849], ["O", 0.12, 0.5516, 0.212], ["Ga", 0.1753, 0.1012, 0.1243], ["Si", 0.0105, 0.9045, 0.1481], ["Ga", 0.8737, 0.3743, 0.7428], ["O", 0.0727, 0.821, 0.4825], ["O", 0.2511, 0.7014, 0.6124], ["Ga", 0.9592, 0.7235, 0.9464], ["O", 0.4068, 0.9661, 0.9325], ["Ga", 0.8093, 0.9193, 0.3322], ["O", 0.6733, 0.7085, 0.7713], ["Ga", 0.9642, 0.2747, 0.4516], ["O", 0.3066, 0.0411, 0.1543], ["O", 0.0653, 0.4048, 0.0515], ["Ga", 0.22, 0.7827, 0.4863], ["O", 0.8841, 0.1783, 0.37], ["O", 0.919, 0.2243, 0.1281], ["O", 0.9376, 0.339, 0.5958], ["O", 0.0745, 0.5297, 0.717], ["O", 0.681, 0.1571, 0.1603], ["O", 0.3109, 0.9727, 0.6831], ["Ga", 0.3899, 0.9052, 0.7921], ["O", 0.7856, 0.561, 0.3671], ["O", 0.0356, 0.62, 0.0229], ["O", 0.8058, 0.7087, 0.9626], ["O", 0.6821, 0.1235, 0.5947], ["O", 0.7579, 0.9845, 0.0356], ["Ga", 0.5988, 0.4594, 0.2499], ["Si", 0.5258, 0.6999, 0.2311], ["Si", 0.5215, 0.2187, 0.8983], ["O", 0.5807, 0.7592, 0.3469], ["Si", 0.6837, 0.6808, 0.9037], ["O", 0.5151, 0.2056, 0.7651], ["O", 0.5337, 0.8798, 0.7488], ["O", 0.4748, 0.7879, 0.1484], ["O", 0.2519, 0.0718, 0.4514], ["Si", 0.3201, 0.6587, 0.9584], ["O", 0.8645, 0.5285, 0.7518], ["Si", 0.1932, 0.3421, 0.0211], ["Ga", 0.7665, 0.8348, 0.0618], ["Si", 0.5228, 0.3129, 0.4705], ["O", 0.7043, 0.0019, 0.4006], ["O", 0.2587, 0.7069, 0.0714], ["O", 0.1167, 0.2487, 0.4558], ["O", 0.7282, 0.3309, 0.7736], ["O", 0.392, 0.7641, 0.9024], ["Si", 0.343, 0.5887, 0.3666], ["Ga", 0.0741, 0.4053, 0.6212], ["O", 0.3361, 0.5024, 0.6746], ["Si", 0.0279, 0.5251, 0.1135], ["O", 0.4133, 0.5652, 0.9938], ["Ga", 0.3658, 0.3609, 0.2564], ["O", 0.0896, 0.8213, 0.2179], ["O", 0.6289, 0.1472, 0.9462], ["O", 0.0626, 0.0087, 0.0824], ["O", 0.6317, 0.6097, 0.2094], ["Si", 0.6257, 0.083, 0.4782], ["O", 0.9845, 0.7219, 0.7997], ["O", 0.2994, 0.2373, 0.3093], ["O", 0.2839, 0.4707, 0.336], ["Ga", 0.9601, 0.1299, 0.2481], ["Ga", 0.3516, 0.001, 0.5401], ["O", 0.2531, 0.3879, 0.9096], ["O", 0.5115, 0.0001, 0.4969], ["Ga", 0.1016, 0.5097, 0.3691], ["O", 0.4679, 0.6775, 0.6867], ["O", 0.6537, 0.5534, 0.9305], ["O", 0.2897, 0.375, 0.1123], ["O", 0.7937, 0.3522, 0.0069], ["Ga", 0.2186, 0.484, 0.7904], ["Ga", 0.4226, 0.4182, 0.0193], ["Si", 0.5753, 0.7645, 0.6932], ["Ga", 0.9493, 0.2947, 0.9884], ["Ga", 0.1826, 0.704, 0.199], ["Ga", 0.407, 0.0673, 0.0498], ["O", 0.4308, 0.6094, 0.2673], ["O", 0.8527, 0.7882, 0.4168], ["O", 0.6169, 0.7819, 0.5652], ["Si", 0.9722, 0.7286, 0.4717], ["Ga", 0.4842, 0.8469, 0.0065], ["O", 0.6031, 0.3541, 0.5703], ["O", 0.9054, 0.5114, 0.1722], ["Si", 0.3629, 0.6265, 0.6203], ["O", 0.3937, 0.2963, 0.5152], ["O", 0.1151, 0.1325, 0.271], ["O", 0.195, 0.3444, 0.6924], ["O", 0.5433, 0.9984, 0.0907], ["O", 0.9259, 0.9741, 0.2428], ["Ga", 0.7689, 0.2752, 0.1414], ["Si", 0.8537, 0.4715, 0.2931], ["O", 0.4115, 0.202, 0.9772], ["O", 0.1599, 0.4647, 0.5053], ["O", 0.2331, 0.6165, 0.8642], ["Si", 0.9637, 0.6171, 0.7167], ["O", 0.1454, 0.2162, 0.0246], ["O", 0.6253, 0.782, 0.9817], ["Si", 0.6557, 0.0695, 0.0579], ["Si", 0.2022, 0.1731, 0.3779], ["O", 0.7461, 0.3868, 0.2521], ["O", 0.9707, 0.3068, 0.8413], ["O", 0.9609, 0.4097, 0.3572], ["O", 0.7596, 0.8132, 0.22], ["O", 0.4935, 0.3886, 0.1598], ["O", 0.9349, 0.8359, 0.0563]]}, "structure_after_r2scan": {"lattice_angstrom": [[11.897, 0.373, -0.136], [0.373, 12.011, 0.097], [-0.136, 0.097, 11.68]], "sites_fractional": [["O", 0.4055, 0.593, 0.4905], ["O", 0.9455, 0.6637, 0.5885], ["O", 0.5649, 0.1857, 0.4163], ["O", 0.5304, 0.3596, 0.918], ["Ga", 0.2933, 0.3864, 0.5753], ["Ga", 0.7418, 0.7108, 0.3462], ["Ga", 0.5188, 0.8386, 0.4684], ["Ga", 0.6377, 0.2355, 0.6764], ["O", 0.5159, 0.3971, 0.3592], ["O", 0.3601, 0.8545, 0.4724], ["O", 0.2408, 0.6855, 0.3528], ["Ga", 0.6799, 0.3993, 0.9009], ["O", 0.0105, 0.641, 0.3786], ["O", 0.1191, 0.5458, 0.2169], ["Ga", 0.1677, 0.1005, 0.1102], ["Si", 0.9996, 0.9137, 0.1382], ["Ga", 0.8704, 0.3722, 0.7377], ["O", 0.0748, 0.8181, 0.489], ["O", 0.2658, 0.7057, 0.6197], ["Ga", 0.9516, 0.7307, 0.9478], ["O", 0.4493, 0.9645, 0.9348], ["Ga", 0.8098, 0.9229, 0.3274], ["O", 0.6825, 0.7026, 0.7774], ["Ga", 0.9732, 0.2784, 0.4474], ["O", 0.2915, 0.0163, 0.1109], ["O", 0.0642, 0.4202, 0.0398], ["Ga", 0.2249, 0.7815, 0.4877], ["O", 0.8968, 0.1784, 0.3745], ["O", 0.9355, 0.2401, 0.1362], ["O", 0.945, 0.337, 0.5942], ["O", 0.0713, 0.5227, 0.7244], ["O", 0.7242, 0.15, 0.1736], ["O", 0.3109, 0.9858, 0.6886], ["Ga", 0.3936, 0.9117, 0.7966], ["O", 0.7854, 0.5675, 0.3656], ["O", 0.0377, 0.641, 0.0419], ["O", 0.8052, 0.6991, 0.9776], ["O", 0.6808, 0.1094, 0.5985], ["O", 0.7229, 0.9733, 0.0394], ["Ga", 0.5932, 0.4596, 0.2395], ["Si", 0.5254, 0.6963, 0.2321], ["Si", 0.5173, 0.2226, 0.9005], ["O", 0.5828, 0.7534, 0.3477], ["Si", 0.6872, 0.6685, 0.9114], ["O", 0.5229, 0.1995, 0.7669], ["O", 0.5226, 0.8614, 0.7337], ["O", 0.4736, 0.7969, 0.1558], ["O", 0.2578, 0.0746, 0.4476], ["Si", 0.3078, 0.6641, 0.9572], ["O", 0.8598, 0.5251, 0.742], ["Si", 0.1926, 0.3505, 0.0201], ["Ga", 0.7534, 0.8285, 0.0656], ["Si", 0.5245, 0.3074, 0.4667], ["O", 0.7003, 0.9944, 0.4008], ["O", 0.2577, 0.7038, 0.0785], ["O", 0.1273, 0.2601, 0.4405], ["O", 0.7294, 0.3257, 0.769], ["O", 0.3674, 0.7755, 0.9028], ["Si", 0.344, 0.5867, 0.3669], ["Ga", 0.0771, 0.3989, 0.6286], ["O", 0.3386, 0.5001, 0.6776], ["Si", 0.0256, 0.5314, 0.1147], ["O", 0.411, 0.5719, 0.9836], ["Ga", 0.3703, 0.3588, 0.2562], ["O", 0.0833, 0.8276, 0.208], ["O", 0.6273, 0.1646, 0.9689], ["O", 0.0431, 0.0244, 0.0803], ["O", 0.6239, 0.6035, 0.1972], ["Si", 0.6217, 0.0736, 0.4805], ["O", 0.9681, 0.7143, 0.7999], ["O", 0.3068, 0.2316, 0.2948], ["O", 0.2927, 0.4694, 0.3411], ["Ga", 0.9664, 0.128, 0.2485], ["Ga", 0.3541, 0.9996, 0.5434], ["O", 0.2603, 0.3953, 0.9119], ["O", 0.5122, 0.9926, 0.5002], ["Ga", 0.0938, 0.5093, 0.3729], ["O", 0.4845, 0.6523, 0.6927], ["O", 0.6599, 0.5434, 0.9327], ["O", 0.2845, 0.382, 0.1152], ["O", 0.7952, 0.3462, 0.0017], ["Ga", 0.2209, 0.4912, 0.7885], ["Ga", 0.4118, 0.425, 0.011], ["Si", 0.579, 0.7462, 0.6922], ["Ga", 0.9589, 0.2959, 0.9884], ["Ga", 0.1686, 0.7002, 0.1979], ["Ga", 0.4111, 0.0688, 0.0488], ["O", 0.4308, 0.6127, 0.2695], ["O", 0.8543, 0.7964, 0.4249], ["O", 0.6202, 0.7626, 0.5627], ["Si", 0.9769, 0.7313, 0.4738], ["Ga", 0.4738, 0.827, 0.0057], ["O", 0.6071, 0.3437, 0.5667], ["O", 0.9025, 0.517, 0.1665], ["Si", 0.3738, 0.6197, 0.6243], ["O", 0.3961, 0.2996, 0.5099], ["O", 0.1237, 0.13, 0.2638], ["O", 0.207, 0.3436, 0.6955], ["O", 0.5356, 0.0527, 0.1395], ["O", 0.9201, 0.9789, 0.2401], ["Ga", 0.7807, 0.2788, 0.1424], ["Si", 0.8494, 0.4779, 0.2873], ["O", 0.4037, 0.2016, 0.9677], ["O", 0.156, 0.467, 0.5111], ["O", 0.2198, 0.6222, 0.8647], ["Si", 0.9569, 0.6107, 0.7167], ["O", 0.141, 0.2293, 0.0199], ["O", 0.6175, 0.7654, 0.9856], ["Si", 0.6513, 0.0814, 0.0819], ["Si", 0.2109, 0.176, 0.3673], ["O", 0.7481, 0.394, 0.2477], ["O", 0.9744, 0.3077, 0.8385], ["O", 0.9591, 0.4158, 0.3567], ["O", 0.7624, 0.8108, 0.2249], ["O", 0.4909, 0.3887, 0.1502], ["O", 0.923, 0.8522, 0.0434]]}, "run_times": ["r²SCAN and HSE06 on the channel's crystal in our DFT code (8 atoms): 8 s on 16 vCPUs (Intel Xeon).", "melt, quench and vibrations of the glass with PET-MAD, 6 runs (116 atoms): 2,761 to 3,453 s each on 4 vCPUs (AMD EPYC).", "r²SCAN relaxation of the glass in our DFT code, 6 runs (116 atoms): 217 to 787 s each on 16 vCPUs (AMD EPYC, Intel Xeon).", "levels of the glass in our DFT code, once with HSE06 and twice with dielectric-dependent PBE0, 6 runs (116 atoms): 516 to 884 s each on 16 vCPUs (AMD EPYC, Intel Xeon).", "melt and quench of the insulator on the channel with PET-MAD, 10 runs (288 atoms): 755 to 1,846 s each on 16 vCPUs (AMD EPYC, Intel Xeon).", "r²SCAN relaxation of the stack in our DFT code, 10 runs (384 atoms): 167 to 517 s each on 16 vCPUs (AMD EPYC, Intel Xeon)."]}